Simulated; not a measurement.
{"formula": "MgTaF6", "space_group": "C2/m", "property": "electronic permittivity and Born charges", "method": {"name": "HSE06 perturbation theory, with the ions held, on the structure from r²SCAN, in its magnetic order", "program": "dft", "known_error": "In our tests of HSE06 on 15 magnetic insulators, beside four in which it gave no value or didn't finish, the electronic permittivity was typically 6% from the measured one, and no crystal's mean error was much over 10%, except in two compounds of Eu, whose values were 20 and 51% too high, but no tested crystal had a moment on a 4d or 5d metal."}, "notes": ["The indices and the reflectance, at normal incidence, hold well below the gap and above the vibrations, and the polarisability is by Clausius and Mossotti's relation. A single permittivity is a mean over directions, and the single index and the reflectance follow from the mean electronic permittivity. The principal indices are listed lowest first, and the birefringence is their spread.", "Tensors have x along a and y in the plane of a and b, and a Born tensor is that of the atom at its site's listed position, with a row for each direction of the field. An element's sites are numbered in the structure's order.", "The structure's stability wasn't tested in HSE06.", "The values leave out spin–orbit coupling.", "The remaining notes are on the crystal's structure and ground state.", "The magnetic orders were compared without spin–orbit coupling, which is strong on Ta, and can change which is lowest.", "r²SCAN can choose the wrong magnetic order, or give one to a crystal that really has none."], "caution": "Some of these results are doubtful; see the notes after them.", "values": {"electronic_permittivity": 2.03, "refractive_index": 1.43, "principal_refractive_indices": [1.424, 1.424, 1.427], "birefringence": 0.003, "reflectance_below_the_gap": 0.031, "electronic_polarisability_Å3_per_formula_unit": 7.09, "electronic_permittivity_tensor": [[2.03, 0, 0], [0, 2.03, 0], [0, 0, 2.03]], "born_charges_e": [{"site": "Mg", "mean": 2.37, "tensor": [[2.34, 0, 0.2], [0, 2.41, 0], [-0.19, 0, 2.36]]}, {"site": "Ta", "mean": 4.22, "tensor": [[3.88, 0, 0.33], [0, 4.55, 0], [0.55, 0, 4.24]]}, {"site": "F1", "mean": -1.1, "tensor": [[-1.75, 0, -0.69], [0, -0.67, 0], [-0.53, 0, -0.87]]}, {"site": "F2", "mean": -1.1, "tensor": [[-0.68, -0.36, 0.21], [-0.27, -1.4, 0.64], [0.17, 0.69, -1.22]]}]}, "structure": {"cell": {"a": 8.987, "b": 5.749, "c": 5.218, "beta": 120.56}, "sites": [["Mg", "2a", 0, 0, 0], ["Ta", "2d", 0, 0.5, 0.5], ["F", "4i", 0.2453, 0, 0.3213], ["F", "8j", 0.0485, 0.2436, 0.7852]], "relaxed_in": "r²SCAN", "starting_structure": "a guess, made by putting other elements into a structure that a learned potential had relaxed, and scaling its cell"}, "ground_state": {"method": "r²SCAN", "program": "dft", "energy_above_hull_meV_per_atom": 74, "magnetic_order": "ferromagnetic", "kind_of_order_is_decided_in_this_method": false}, "notes_on_the_results": {"notes": ["Where the gap without exact exchange is narrow or closed, as it is here, HSE06's electronic permittivity can be far off.", "The remaining notes are on the crystal's structure and ground state.", "The crystal's relaxation began in space group Fm-3m with 8 atoms in the primitive cell, and didn't keep that symmetry.", "The magnetic order is undecided, since the lowest states are too close to rank with confidence.", "The gap depends on the order: in r²SCAN and on the same k-points, another state, with opposed spins and no net moment, has a gap that is 0.06 eV wider.", "Without a U, the gap in r²SCAN of a compound with moments on an open d shell can be several times too narrow."]}, "run_times": {"this_property": ["HSE06 single point (8 atoms, 72 k-points, spin-polarised): 29 s on 16 vCPUs (Intel Xeon).", "HSE06 DFPT permittivity and Born charges with their ground state (8 atoms, 72 k-points, further k-points of its own for the field's response, spin-polarised): 5.0 min on 16 vCPUs (Intel Xeon).", "Together these used 87 vCPU-minutes."]}}